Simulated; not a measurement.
{"material": "amorphous Zr₀.₉Ti₀.₁O₂ on 4H-SiC", "family": "amorphous insulators on GaN and silicon carbide", "design": {"channel": "4H-SiC", "host": "Zr", "guest": "Ti", "share": 0.1, "nitrogen": 0}, "what": "one periodic stack of amorphous Zr₀.₉Ti₀.₁O₂ and 4H-SiC(0001), with two interfaces", "formula": "Ti3Zr28C120H24O74Si120", "method": "Quenched from the melt with the learned potential PET-MAD, and partly relaxed in r²SCAN with the channel's inner planes held. The barriers use this stack's line-up, HSE06 edges for the channel, and dielectric-dependent PBE0 edges for the vibrating glass. The channel is two mirrored halves, whose backs are capped with hydrogen and face each other across a gap.", "check_against_measurements": {"summary": "Barriers for holes were compared with 18 photoemission values from three groups, mostly of simple oxides on GaN. A change of insulator within one group's values was 0.63 eV off, against 1.03 eV for predicting no change, but among the metal oxides alone it was hardly better than predicting no change. Barriers for electrons failed the same check (1.6 eV off, no better than no change), and oxynitrides, the interface's own dipole and the other properties are unchecked.", "properties": {"barrier for holes": {"bar": "missed, with an error in a change of 0.63 eV, where 0.5 was allowed and predicting no change gives 1.03", "least_change_taken_as_resolved": "0.65 eV"}}, "failed": {"barrier for electrons": "an error in a change of 1.63 eV, against a bar of 0.50 and 1.60 for predicting no change"}}, "known_limit": "Against 12 measured cases on GaN and SiC, ten of this method's conduction edges were within about 0.8 eV, as often high as low. MgO's was about 3 eV too low, and that of an oxide of Al and Ti 1.5 eV too high. So a change in the barrier for electrons between insulators was no better than predicting none.", "caveats": ["By our own rule, a cell is partly crystallised if its cations' strongest Bragg peak is over half a perfect crystal's. Glassy ones have 0.15 to 0.4 of it, and some lie between.", "The hybrid's gaps of these glasses can miss those of real films by about 2 eV either way. Silica's is 9.9 eV against a measured 8.9 (Afanas'ev and Stesmans, 2000), and MgO's barriers on GaN are 2.3 eV for holes and 0.1 for electrons, against a measured 1.2 and 2.8 (Supardan and colleagues, 2019)."], "quench_ps": 14.1, "partly_crystallised": false, "strongest_bragg_peak_of_the_cations": 0.357, "barriers_ev": {"electrons": 0.259, "holes": 2.13}, "r2scan_gap_at_one_k_point_ev": 2.064, "largest_force_left_ev_angstrom": 0.099, "structure_from_learned_potential": {"lattice_angstrom": [[9.228, 5.328, 0.0], [-9.228, 5.328, 0.0], [0.0, 0.0, 42.963]], "sites_fractional": [["Si", 0.0052, 0.5033, 0.6377], ["Si", 0.1704, 0.8373, 0.6385], ["Si", 0.0032, 0.0054, 0.6371], ["Si", 0.1665, 0.3352, 0.6389], ["Si", 0.3364, 0.6693, 0.6399], ["Si", 0.3343, 0.1713, 0.639], ["Si", 0.5025, 0.5059, 0.6394], ["Si", 0.6705, 0.8361, 0.6388], ["Si", 0.5005, 0.0013, 0.6386], ["Si", 0.6691, 0.3371, 0.6373], ["Si", 0.8382, 0.6696, 0.6384], ["Si", 0.8365, 0.1722, 0.6375], ["C", 0.1717, 0.671, 0.6238], ["C", 0.336, 0.0044, 0.624], ["C", 0.1686, 0.1708, 0.6231], ["C", 0.3342, 0.5028, 0.6247], ["C", 0.5025, 0.8347, 0.6243], ["C", 0.501, 0.3379, 0.6241], ["C", 0.6706, 0.6701, 0.624], ["C", 0.8348, 0.0028, 0.6235], ["C", 0.6668, 0.168, 0.6236], ["C", 0.8377, 0.5038, 0.6233], ["C", 0.0032, 0.837, 0.6239], ["C", 0.0025, 0.3362, 0.6229], ["Si", 0.1678, 0.6674, 0.5797], ["Si", 0.3339, 0.0008, 0.5797], ["Si", 0.167, 0.1674, 0.5794], ["Si", 0.3332, 0.5006, 0.58], ["Si", 0.5002, 0.8332, 0.5798], ["Si", 0.4995, 0.3341, 0.5798], ["Si", 0.6672, 0.6672, 0.5797], ["Si", 0.8333, 0.0002, 0.5794], ["Si", 0.6663, 0.1666, 0.5794], ["Si", 0.8339, 0.5007, 0.5794], ["Si", 0.0005, 0.8336, 0.5795], ["Si", 0.0005, 0.3336, 0.5792], ["C", 0.1667, 0.5, 0.5647], ["C", 0.3333, 0.8333, 0.5647], ["C", 0.1667, 1.0, 0.5647], ["C", 0.3333, 0.3333, 0.5647], ["C", 0.5, 0.6667, 0.5647], ["C", 0.5, 0.1667, 0.5647], ["C", 0.6667, 0.5, 0.5647], ["C", 0.8333, 0.8333, 0.5647], ["C", 0.6667, 1.0, 0.5647], ["C", 0.8333, 0.3333, 0.5647], ["C", 0.0, 0.6667, 0.5647], ["C", 0.0, 0.1667, 0.5647], ["Si", 0.1667, 0.5, 0.5206], ["Si", 0.3333, 0.8333, 0.5206], ["Si", 0.1667, 1.0, 0.5206], ["Si", 0.3333, 0.3333, 0.5206], ["Si", 0.5, 0.6667, 0.5206], ["Si", 0.5, 0.1667, 0.5206], ["Si", 0.6667, 0.5, 0.5206], ["Si", 0.8333, 0.8333, 0.5206], ["Si", 0.6667, 1.0, 0.5206], ["Si", 0.8333, 0.3333, 0.5206], ["Si", 0.0, 0.6667, 0.5206], ["Si", 0.0, 0.1667, 0.5206], ["C", 0.1667, 0.6667, 0.506], ["C", 0.3333, 0.0, 0.506], ["C", 0.1667, 0.1667, 0.506], ["C", 0.3333, 0.5, 0.506], ["C", 0.5, 0.8333, 0.506], ["C", 0.5, 0.3333, 0.506], ["C", 0.6667, 0.6667, 0.506], ["C", 0.8333, 0.0, 0.506], ["C", 0.6667, 0.1667, 0.506], ["C", 0.8333, 0.5, 0.506], ["C", 0.0, 0.8333, 0.506], ["C", 0.0, 0.3333, 0.506], ["Si", 0.1667, 0.6667, 0.462], ["Si", 0.3333, 0.0, 0.462], ["Si", 0.1667, 0.1667, 0.462], ["Si", 0.3333, 0.5, 0.462], ["Si", 0.5, 0.8333, 0.462], ["Si", 0.5, 0.3333, 0.462], ["Si", 0.6667, 0.6667, 0.462], ["Si", 0.8333, 0.0, 0.462], ["Si", 0.6667, 0.1667, 0.462], ["Si", 0.8333, 0.5, 0.462], ["Si", 0.0, 0.8333, 0.462], ["Si", 0.0, 0.3333, 0.462], ["C", 1.0, 0.5, 0.4475], ["C", 0.1667, 0.8333, 0.4475], ["C", 0.0, 0.0, 0.4475], ["C", 0.1667, 0.3333, 0.4475], ["C", 0.3333, 0.6667, 0.4475], ["C", 0.3333, 0.1667, 0.4475], ["C", 0.5, 0.5, 0.4475], ["C", 0.6667, 0.8333, 0.4475], ["C", 0.5, 1.0, 0.4475], ["C", 0.6667, 0.3333, 0.4475], ["C", 0.8333, 0.6667, 0.4475], ["C", 0.8333, 0.1667, 0.4475], ["Si", 1.0, 0.5, 0.4034], ["Si", 0.1667, 0.8333, 0.4034], ["Si", 0.0, 0.0, 0.4034], ["Si", 0.1667, 0.3333, 0.4034], ["Si", 0.3333, 0.6667, 0.4034], ["Si", 0.3333, 0.1667, 0.4034], ["Si", 0.5, 0.5, 0.4034], ["Si", 0.6667, 0.8333, 0.4034], ["Si", 0.5, 1.0, 0.4034], ["Si", 0.6667, 0.3333, 0.4034], ["Si", 0.8333, 0.6667, 0.4034], ["Si", 0.8333, 0.1667, 0.4034], ["C", 0.1667, 0.6667, 0.3888], ["C", 0.3333, 0.0, 0.3888], ["C", 0.1667, 0.1667, 0.3888], ["C", 0.3333, 0.5, 0.3888], ["C", 0.5, 0.8333, 0.3888], ["C", 0.5, 0.3333, 0.3888], ["C", 0.6667, 0.6667, 0.3888], ["C", 0.8333, 0.0, 0.3888], ["C", 0.6667, 0.1667, 0.3888], ["C", 0.8333, 0.5, 0.3888], ["C", 0.0, 0.8333, 0.3888], ["C", 0.0, 0.3333, 0.3888], ["H", 0.1667, 0.6667, 0.3639], ["H", 0.3333, 0.0, 0.3639], ["H", 0.1667, 0.1667, 0.3639], ["H", 0.3333, 0.5, 0.3639], ["H", 0.5, 0.8333, 0.3639], ["H", 0.5, 0.3333, 0.3639], ["H", 0.6667, 0.6667, 0.3639], ["H", 0.8333, 0.0, 0.3639], ["H", 0.6667, 0.1667, 0.3639], ["H", 0.8333, 0.5, 0.3639], ["H", 0.0, 0.8333, 0.3639], ["H", 0.0, 0.3333, 0.3639], ["Si", 0.9999, 0.4981, 0.9992], ["Si", 0.1639, 0.8347, 0.9994], ["Si", 0.9964, 0.0023, 0.9998], ["Si", 0.1655, 0.3319, 0.9981], ["Si", 0.3347, 0.6727, 0.9991], ["Si", 0.3329, 0.1689, 0.9997], ["Si", 0.5026, 0.5067, 0.9991], ["Si", 0.6684, 0.8348, 0.0011], ["Si", 0.4958, 0.0006, 0.0005], ["Si", 0.6688, 0.3397, 0.0013], ["Si", 0.8343, 0.6693, 0.0012], ["Si", 0.8338, 0.1673, 0.0002], ["C", 0.166, 0.6679, 0.0135], ["C", 0.3307, 0.0017, 0.0147], ["C", 0.1666, 0.1677, 0.0139], ["C", 0.3327, 0.5025, 0.0127], ["C", 0.5006, 0.8361, 0.0146], ["C", 0.4994, 0.3372, 0.0141], ["C", 0.6669, 0.6681, 0.0155], ["C", 0.8317, 0.0014, 0.0156], ["C", 0.6653, 0.1688, 0.0139], ["C", 0.8361, 0.5025, 0.0151], ["C", 0.0, 0.8366, 0.0144], ["C", 0.0012, 0.3334, 0.0144], ["Si", 0.1664, 0.6666, 0.058], ["Si", 0.3326, 0.0003, 0.0586], ["Si", 0.1665, 0.1667, 0.0582], ["Si", 0.3329, 0.5003, 0.0577], ["Si", 0.5, 0.8338, 0.0586], ["Si", 0.4996, 0.3342, 0.0584], ["Si", 0.6664, 0.6667, 0.0589], ["Si", 0.8331, 0.0002, 0.0589], ["Si", 0.6665, 0.167, 0.0584], ["Si", 0.8341, 0.5003, 0.0588], ["Si", 0.0002, 0.8342, 0.0584], ["Si", 0.0007, 0.3333, 0.0583], ["C", 0.1667, 0.5, 0.0731], ["C", 0.3333, 0.8333, 0.0731], ["C", 0.1667, 1.0, 0.0731], ["C", 0.3333, 0.3333, 0.0731], ["C", 0.5, 0.6667, 0.0731], ["C", 0.5, 0.1667, 0.0731], ["C", 0.6667, 0.5, 0.0731], ["C", 0.8333, 0.8333, 0.0731], ["C", 0.6667, 1.0, 0.0731], ["C", 0.8333, 0.3333, 0.0731], ["C", 0.0, 0.6667, 0.0731], ["C", 0.0, 0.1667, 0.0731], ["Si", 0.1667, 0.5, 0.1172], ["Si", 0.3333, 0.8333, 0.1172], ["Si", 0.1667, 1.0, 0.1172], ["Si", 0.3333, 0.3333, 0.1172], ["Si", 0.5, 0.6667, 0.1172], ["Si", 0.5, 0.1667, 0.1172], ["Si", 0.6667, 0.5, 0.1172], ["Si", 0.8333, 0.8333, 0.1172], ["Si", 0.6667, 1.0, 0.1172], ["Si", 0.8333, 0.3333, 0.1172], ["Si", 0.0, 0.6667, 0.1172], ["Si", 0.0, 0.1667, 0.1172], ["C", 0.1667, 0.6667, 0.1319], ["C", 0.3333, 0.0, 0.1319], ["C", 0.1667, 0.1667, 0.1319], ["C", 0.3333, 0.5, 0.1319], ["C", 0.5, 0.8333, 0.1319], ["C", 0.5, 0.3333, 0.1319], ["C", 0.6667, 0.6667, 0.1319], ["C", 0.8333, 0.0, 0.1319], ["C", 0.6667, 0.1667, 0.1319], ["C", 0.8333, 0.5, 0.1319], ["C", 0.0, 0.8333, 0.1319], ["C", 0.0, 0.3333, 0.1319], ["Si", 0.1667, 0.6667, 0.1758], ["Si", 0.3333, 0.0, 0.1758], ["Si", 0.1667, 0.1667, 0.1758], ["Si", 0.3333, 0.5, 0.1758], ["Si", 0.5, 0.8333, 0.1758], ["Si", 0.5, 0.3333, 0.1758], ["Si", 0.6667, 0.6667, 0.1758], ["Si", 0.8333, 0.0, 0.1758], ["Si", 0.6667, 0.1667, 0.1758], ["Si", 0.8333, 0.5, 0.1758], ["Si", 0.0, 0.8333, 0.1758], ["Si", 0.0, 0.3333, 0.1758], ["C", 1.0, 0.5, 0.1903], ["C", 0.1667, 0.8333, 0.1903], ["C", 0.0, 0.0, 0.1903], ["C", 0.1667, 0.3333, 0.1903], ["C", 0.3333, 0.6667, 0.1903], ["C", 0.3333, 0.1667, 0.1903], ["C", 0.5, 0.5, 0.1903], ["C", 0.6667, 0.8333, 0.1903], ["C", 0.5, 1.0, 0.1903], ["C", 0.6667, 0.3333, 0.1903], ["C", 0.8333, 0.6667, 0.1903], ["C", 0.8333, 0.1667, 0.1903], ["Si", 1.0, 0.5, 0.2344], ["Si", 0.1667, 0.8333, 0.2344], ["Si", 0.0, 0.0, 0.2344], ["Si", 0.1667, 0.3333, 0.2344], ["Si", 0.3333, 0.6667, 0.2344], ["Si", 0.3333, 0.1667, 0.2344], ["Si", 0.5, 0.5, 0.2344], ["Si", 0.6667, 0.8333, 0.2344], ["Si", 0.5, 1.0, 0.2344], ["Si", 0.6667, 0.3333, 0.2344], ["Si", 0.8333, 0.6667, 0.2344], ["Si", 0.8333, 0.1667, 0.2344], ["C", 0.1667, 0.6667, 0.2491], ["C", 0.3333, 0.0, 0.2491], ["C", 0.1667, 0.1667, 0.2491], ["C", 0.3333, 0.5, 0.2491], ["C", 0.5, 0.8333, 0.2491], ["C", 0.5, 0.3333, 0.2491], ["C", 0.6667, 0.6667, 0.2491], ["C", 0.8333, 0.0, 0.2491], ["C", 0.6667, 0.1667, 0.2491], ["C", 0.8333, 0.5, 0.2491], ["C", 0.0, 0.8333, 0.2491], ["C", 0.0, 0.3333, 0.2491], ["H", 0.1667, 0.6667, 0.274], ["H", 0.3333, 0.0, 0.274], ["H", 0.1667, 0.1667, 0.274], ["H", 0.3333, 0.5, 0.274], ["H", 0.5, 0.8333, 0.274], ["H", 0.5, 0.3333, 0.274], ["H", 0.6667, 0.6667, 0.274], ["H", 0.8333, 0.0, 0.274], ["H", 0.6667, 0.1667, 0.274], ["H", 0.8333, 0.5, 0.274], ["H", 0.0, 0.8333, 0.274], ["H", 0.0, 0.3333, 0.274], ["O", 0.0618, 0.9529, 0.7321], ["O", 0.6219, 0.6144, 0.9001], ["O", 0.2423, 0.0274, 0.8156], ["Zr", 0.865, 0.8558, 0.7093], ["O", 0.9173, 0.4909, 0.8073], ["O", 0.843, 0.6726, 0.677], ["O", 0.7509, 0.9775, 0.8491], ["O", 0.1676, 0.8346, 0.9613], ["O", 0.7039, 0.6679, 0.7255], ["O", 0.3503, 0.9712, 0.7447], ["O", 0.7672, 0.2665, 0.8547], ["Zr", 0.2183, 0.1857, 0.837], ["O", 0.5007, 0.8387, 0.7311], ["O", 0.3468, 0.3304, 0.8018], ["Zr", 0.2514, 0.5439, 0.8704], ["O", 0.5023, 0.5663, 0.7674], ["Ti", 0.4833, 0.6612, 0.8029], ["Zr", 0.5334, 0.47, 0.8626], ["O", 0.318, 0.1717, 0.6767], ["O", 0.2706, 0.1962, 0.7522], ["O", 0.725, 0.4856, 0.7715], ["O", 0.8663, 0.4262, 0.7274], ["Zr", 0.0216, 0.8932, 0.8777], ["O", 0.1882, 0.1366, 0.8912], ["Zr", 0.3104, 0.824, 0.7077], ["Zr", 0.7277, 0.489, 0.7084], ["O", 0.6559, 0.1439, 0.7391], ["O", 0.889, 0.1339, 0.9063], ["O", 0.0638, 0.1997, 0.8048], ["Zr", 0.5215, 0.1771, 0.933], ["O", 0.9925, 0.4785, 0.9613], ["O", 0.8845, 0.8649, 0.9103], ["Zr", 0.1273, 0.6173, 0.7857], ["O", 0.6338, 0.892, 0.9113], ["O", 0.3431, 0.1774, 0.9605], ["Zr", 0.5374, 0.986, 0.7716], ["O", 0.3336, 0.482, 0.9108], ["O", 0.3184, 0.8378, 0.7963], ["Zr", 0.9135, 0.4961, 0.8582], ["O", 0.7598, 0.133, 0.7909], ["Ti", 0.8333, 0.9769, 0.9332], ["O", 0.6961, 0.4491, 0.8413], ["Zr", 0.7084, 0.5299, 0.9308], ["O", 0.8472, 0.5037, 0.9041], ["O", 0.7077, 0.2216, 0.9137], ["O", 0.3519, 0.697, 0.9607], ["Zr", 0.1898, 0.9632, 0.7702], ["O", 0.5916, 0.8504, 0.7927], ["O", 0.1814, 0.8386, 0.6765], ["O", 0.3434, 0.6753, 0.6793], ["O", 0.5195, 0.0338, 0.8442], ["O", 0.834, 0.1729, 0.6756], ["Zr", 0.2801, 0.2827, 0.9254], ["O", 0.8284, 0.662, 0.9635], ["O", 0.0603, 0.2441, 0.7317], ["Zr", 0.8277, 0.6548, 0.8051], ["O", 0.0323, 0.41, 0.7666], ["O", 0.509, 0.527, 0.6773], ["O", 0.1378, 0.6281, 0.8428], ["O", 0.0044, 0.0099, 0.6759], ["Zr", 0.5005, 0.6849, 0.9289], ["Zr", 0.8047, 0.3295, 0.7697], ["Zr", 0.1936, 0.3437, 0.7715], ["O", 0.1656, 0.3173, 0.9599], ["O", 0.02, 0.5038, 0.6753], ["O", 0.4114, 0.7215, 0.8442], ["O", 0.8476, 0.84, 0.793], ["O", 0.0107, 0.0106, 0.8441], ["O", 0.4439, 0.2471, 0.8526], ["Zr", 0.5004, 0.3651, 0.7689], ["O", 0.2896, 0.4872, 0.73], ["Ti", 0.5936, 0.2334, 0.8347], ["Zr", 0.6778, 0.0546, 0.8802], ["O", 0.5256, 0.3762, 0.7245], ["O", 0.4759, 0.9999, 0.9623], ["Zr", 0.4926, 0.6278, 0.7158], ["O", 0.5152, 0.524, 0.9605], ["O", 0.1845, 0.8452, 0.886], ["O", 0.6793, 0.8436, 0.6779], ["O", 0.9213, 0.7029, 0.8499], ["Zr", 0.3197, 0.8491, 0.8433], ["Zr", 0.6859, 0.0317, 0.7045], ["O", 0.4976, 0.9871, 0.6774], ["O", 0.8007, 0.9738, 0.7309], ["Zr", 0.1719, 0.1639, 0.7073], ["Zr", 0.9145, 0.33, 0.9266], ["O", 0.342, 0.7124, 0.9015], ["O", 0.9789, 0.0068, 0.9623], ["O", 0.1576, 0.3279, 0.6773], ["O", 0.6749, 0.347, 0.6748], ["O", 0.6024, 0.618, 0.8269], ["O", 0.17, 0.6574, 0.736], ["O", 0.5663, 0.2182, 0.7915], ["O", 0.8369, 0.1641, 0.9622], ["Zr", 0.081, 0.4397, 0.7131], ["Zr", 0.8505, 0.0154, 0.8097], ["O", 0.0377, 0.7539, 0.783], ["O", 0.0421, 0.4304, 0.887], ["O", 0.3168, 0.4076, 0.855], ["O", 0.2754, 0.5493, 0.796], ["O", 0.4475, 0.0142, 0.9031], ["Zr", 0.2975, 0.8408, 0.9272], ["O", 0.6684, 0.3517, 0.9626], ["O", 0.5002, 0.3394, 0.9118], ["O", 0.6722, 0.8297, 0.9629]]}, "structure_after_r2scan": {"lattice_angstrom": [[9.228, 5.328, 0.0], [-9.228, 5.328, 0.0], [0.0, 0.0, 42.963]], "sites_fractional": [["Si", 0.0034, 0.4996, 0.6376], ["Si", 0.1687, 0.8335, 0.6382], ["Si", 0.0012, 0.0014, 0.6369], ["Si", 0.1644, 0.3311, 0.6385], ["Si", 0.3347, 0.6657, 0.6395], ["Si", 0.3325, 0.1677, 0.6385], ["Si", 0.5006, 0.5024, 0.639], ["Si", 0.6691, 0.8331, 0.6382], ["Si", 0.4985, 0.9975, 0.6385], ["Si", 0.6671, 0.3338, 0.6371], ["Si", 0.8356, 0.665, 0.6383], ["Si", 0.8343, 0.1686, 0.6374], ["C", 0.1697, 0.6676, 0.6237], ["C", 0.3345, 0.0012, 0.6239], ["C", 0.1668, 0.1671, 0.623], ["C", 0.3325, 0.4992, 0.6245], ["C", 0.501, 0.8318, 0.6242], ["C", 0.4996, 0.3348, 0.624], ["C", 0.6689, 0.6669, 0.6239], ["C", 0.8338, 0.0004, 0.6233], ["C", 0.6651, 0.165, 0.6236], ["C", 0.836, 0.5002, 0.6233], ["C", 0.0013, 0.8333, 0.624], ["C", 0.0005, 0.3328, 0.6229], ["Si", 0.1676, 0.6668, 0.5796], ["Si", 0.3337, 0.0003, 0.5797], ["Si", 0.1666, 0.1669, 0.5793], ["Si", 0.3329, 0.4999, 0.5799], ["Si", 0.4999, 0.8327, 0.5798], ["Si", 0.4995, 0.3337, 0.5797], ["Si", 0.667, 0.6666, 0.5797], ["Si", 0.8332, 0.9999, 0.5793], ["Si", 0.6659, 0.166, 0.5795], ["Si", 0.834, 0.5003, 0.5794], ["Si", 0.0002, 0.833, 0.5796], ["Si", 0.0001, 0.3331, 0.5792], ["C", 0.1667, 0.5, 0.5647], ["C", 0.3333, 0.8333, 0.5647], ["C", 0.1667, 1.0, 0.5647], ["C", 0.3333, 0.3333, 0.5647], ["C", 0.5, 0.6667, 0.5647], ["C", 0.5, 0.1667, 0.5647], ["C", 0.6667, 0.5, 0.5647], ["C", 0.8333, 0.8333, 0.5647], ["C", 0.6667, 1.0, 0.5647], ["C", 0.8333, 0.3333, 0.5647], ["C", 0.0, 0.6667, 0.5647], ["C", 0.0, 0.1667, 0.5647], ["Si", 0.1667, 0.5, 0.5206], ["Si", 0.3333, 0.8333, 0.5206], ["Si", 0.1667, 1.0, 0.5206], ["Si", 0.3333, 0.3333, 0.5206], ["Si", 0.5, 0.6667, 0.5206], ["Si", 0.5, 0.1667, 0.5206], ["Si", 0.6667, 0.5, 0.5206], ["Si", 0.8333, 0.8333, 0.5206], ["Si", 0.6667, 1.0, 0.5206], ["Si", 0.8333, 0.3333, 0.5206], ["Si", 0.0, 0.6667, 0.5206], ["Si", 0.0, 0.1667, 0.5206], ["C", 0.1667, 0.6667, 0.506], ["C", 0.3333, 0.0, 0.506], ["C", 0.1667, 0.1667, 0.506], ["C", 0.3333, 0.5, 0.506], ["C", 0.5, 0.8333, 0.506], ["C", 0.5, 0.3333, 0.506], ["C", 0.6667, 0.6667, 0.506], ["C", 0.8333, 0.0, 0.506], ["C", 0.6667, 0.1667, 0.506], ["C", 0.8333, 0.5, 0.506], ["C", 0.0, 0.8333, 0.506], ["C", 0.0, 0.3333, 0.506], ["Si", 0.1667, 0.6667, 0.462], ["Si", 0.3333, 0.0, 0.462], ["Si", 0.1667, 0.1667, 0.462], ["Si", 0.3333, 0.5, 0.462], ["Si", 0.5, 0.8333, 0.462], ["Si", 0.5, 0.3333, 0.462], ["Si", 0.6667, 0.6667, 0.462], ["Si", 0.8333, 0.0, 0.462], ["Si", 0.6667, 0.1667, 0.462], ["Si", 0.8333, 0.5, 0.462], ["Si", 0.0, 0.8333, 0.462], ["Si", 0.0, 0.3333, 0.462], ["C", 1.0, 0.5, 0.4475], ["C", 0.1667, 0.8333, 0.4475], ["C", 0.0, 0.0, 0.4475], ["C", 0.1667, 0.3333, 0.4475], ["C", 0.3333, 0.6667, 0.4475], ["C", 0.3333, 0.1667, 0.4475], ["C", 0.5, 0.5, 0.4475], ["C", 0.6667, 0.8333, 0.4475], ["C", 0.5, 1.0, 0.4475], ["C", 0.6667, 0.3333, 0.4475], ["C", 0.8333, 0.6667, 0.4475], ["C", 0.8333, 0.1667, 0.4475], ["Si", 1.0, 0.5, 0.4034], ["Si", 0.1667, 0.8333, 0.4034], ["Si", 0.0, 0.0, 0.4034], ["Si", 0.1667, 0.3333, 0.4034], ["Si", 0.3333, 0.6667, 0.4034], ["Si", 0.3333, 0.1667, 0.4034], ["Si", 0.5, 0.5, 0.4034], ["Si", 0.6667, 0.8333, 0.4034], ["Si", 0.5, 1.0, 0.4034], ["Si", 0.6667, 0.3333, 0.4034], ["Si", 0.8333, 0.6667, 0.4034], ["Si", 0.8333, 0.1667, 0.4034], ["C", 0.1667, 0.6667, 0.3888], ["C", 0.3333, 0.0, 0.3888], ["C", 0.1667, 0.1667, 0.3888], ["C", 0.3333, 0.5, 0.3888], ["C", 0.5, 0.8333, 0.3888], ["C", 0.5, 0.3333, 0.3888], ["C", 0.6667, 0.6667, 0.3888], ["C", 0.8333, 0.0, 0.3888], ["C", 0.6667, 0.1667, 0.3888], ["C", 0.8333, 0.5, 0.3888], ["C", 0.0, 0.8333, 0.3888], ["C", 0.0, 0.3333, 0.3888], ["H", 0.1667, 0.6667, 0.3639], ["H", 0.3333, 0.0, 0.3639], ["H", 0.1667, 0.1667, 0.3639], ["H", 0.3333, 0.5, 0.3639], ["H", 0.5, 0.8333, 0.3639], ["H", 0.5, 0.3333, 0.3639], ["H", 0.6667, 0.6667, 0.3639], ["H", 0.8333, 0.0, 0.3639], ["H", 0.6667, 0.1667, 0.3639], ["H", 0.8333, 0.5, 0.3639], ["H", 0.0, 0.8333, 0.3639], ["H", 0.0, 0.3333, 0.3639], ["Si", 0.9974, 0.4947, 0.9991], ["Si", 0.1638, 0.8324, 0.9989], ["Si", 0.9961, 0.9986, 0.9997], ["Si", 0.1612, 0.3285, 0.9975], ["Si", 0.3335, 0.6707, 0.9987], ["Si", 0.3335, 0.1667, 0.9994], ["Si", 0.5012, 0.5037, 0.9989], ["Si", 0.6671, 0.831, 0.0011], ["Si", 0.4958, 0.9991, 0.0003], ["Si", 0.6684, 0.3392, 0.0012], ["Si", 0.8338, 0.6671, 0.0012], ["Si", 0.8309, 0.1617, 0.0008], ["C", 0.1647, 0.6652, 0.0131], ["C", 0.3303, 0.9994, 0.0144], ["C", 0.1662, 0.166, 0.0133], ["C", 0.3305, 0.4997, 0.012], ["C", 0.5, 0.8343, 0.0143], ["C", 0.4987, 0.3352, 0.0141], ["C", 0.6658, 0.6652, 0.0154], ["C", 0.8312, 0.9974, 0.0157], ["C", 0.6646, 0.1674, 0.0138], ["C", 0.8356, 0.501, 0.0151], ["C", 0.0001, 0.8343, 0.0143], ["C", 0.9987, 0.3301, 0.0144], ["Si", 0.1661, 0.6661, 0.0579], ["Si", 0.3323, 0.9998, 0.0584], ["Si", 0.1666, 0.1666, 0.058], ["Si", 0.3324, 0.4997, 0.0575], ["Si", 0.4999, 0.8335, 0.0585], ["Si", 0.4995, 0.3339, 0.0584], ["Si", 0.6663, 0.6661, 0.0589], ["Si", 0.833, 0.9993, 0.059], ["Si", 0.6662, 0.1667, 0.0584], ["Si", 0.834, 0.5001, 0.0588], ["Si", 0.0003, 0.8337, 0.0584], ["Si", 0.0003, 0.3328, 0.0583], ["C", 0.1667, 0.5, 0.0731], ["C", 0.3333, 0.8333, 0.0731], ["C", 0.1667, 1.0, 0.0731], ["C", 0.3333, 0.3333, 0.0731], ["C", 0.5, 0.6667, 0.0731], ["C", 0.5, 0.1667, 0.0731], ["C", 0.6667, 0.5, 0.0731], ["C", 0.8333, 0.8333, 0.0731], ["C", 0.6667, 1.0, 0.0731], ["C", 0.8333, 0.3333, 0.0731], ["C", 0.0, 0.6667, 0.0731], ["C", 0.0, 0.1667, 0.0731], ["Si", 0.1667, 0.5, 0.1172], ["Si", 0.3333, 0.8333, 0.1172], ["Si", 0.1667, 1.0, 0.1172], ["Si", 0.3333, 0.3333, 0.1172], ["Si", 0.5, 0.6667, 0.1172], ["Si", 0.5, 0.1667, 0.1172], ["Si", 0.6667, 0.5, 0.1172], ["Si", 0.8333, 0.8333, 0.1172], ["Si", 0.6667, 1.0, 0.1172], ["Si", 0.8333, 0.3333, 0.1172], ["Si", 0.0, 0.6667, 0.1172], ["Si", 0.0, 0.1667, 0.1172], ["C", 0.1667, 0.6667, 0.1319], ["C", 0.3333, 0.0, 0.1319], ["C", 0.1667, 0.1667, 0.1319], ["C", 0.3333, 0.5, 0.1319], ["C", 0.5, 0.8333, 0.1319], ["C", 0.5, 0.3333, 0.1319], ["C", 0.6667, 0.6667, 0.1319], ["C", 0.8333, 0.0, 0.1319], ["C", 0.6667, 0.1667, 0.1319], ["C", 0.8333, 0.5, 0.1319], ["C", 0.0, 0.8333, 0.1319], ["C", 0.0, 0.3333, 0.1319], ["Si", 0.1667, 0.6667, 0.1758], ["Si", 0.3333, 0.0, 0.1758], ["Si", 0.1667, 0.1667, 0.1758], ["Si", 0.3333, 0.5, 0.1758], ["Si", 0.5, 0.8333, 0.1758], ["Si", 0.5, 0.3333, 0.1758], ["Si", 0.6667, 0.6667, 0.1758], ["Si", 0.8333, 0.0, 0.1758], ["Si", 0.6667, 0.1667, 0.1758], ["Si", 0.8333, 0.5, 0.1758], ["Si", 0.0, 0.8333, 0.1758], ["Si", 0.0, 0.3333, 0.1758], ["C", 1.0, 0.5, 0.1903], ["C", 0.1667, 0.8333, 0.1903], ["C", 0.0, 0.0, 0.1903], ["C", 0.1667, 0.3333, 0.1903], ["C", 0.3333, 0.6667, 0.1903], ["C", 0.3333, 0.1667, 0.1903], ["C", 0.5, 0.5, 0.1903], ["C", 0.6667, 0.8333, 0.1903], ["C", 0.5, 1.0, 0.1903], ["C", 0.6667, 0.3333, 0.1903], ["C", 0.8333, 0.6667, 0.1903], ["C", 0.8333, 0.1667, 0.1903], ["Si", 1.0, 0.5, 0.2344], ["Si", 0.1667, 0.8333, 0.2344], ["Si", 0.0, 0.0, 0.2344], ["Si", 0.1667, 0.3333, 0.2344], ["Si", 0.3333, 0.6667, 0.2344], ["Si", 0.3333, 0.1667, 0.2344], ["Si", 0.5, 0.5, 0.2344], ["Si", 0.6667, 0.8333, 0.2344], ["Si", 0.5, 1.0, 0.2344], ["Si", 0.6667, 0.3333, 0.2344], ["Si", 0.8333, 0.6667, 0.2344], ["Si", 0.8333, 0.1667, 0.2344], ["C", 0.1667, 0.6667, 0.2491], ["C", 0.3333, 0.0, 0.2491], ["C", 0.1667, 0.1667, 0.2491], ["C", 0.3333, 0.5, 0.2491], ["C", 0.5, 0.8333, 0.2491], ["C", 0.5, 0.3333, 0.2491], ["C", 0.6667, 0.6667, 0.2491], ["C", 0.8333, 0.0, 0.2491], ["C", 0.6667, 0.1667, 0.2491], ["C", 0.8333, 0.5, 0.2491], ["C", 0.0, 0.8333, 0.2491], ["C", 0.0, 0.3333, 0.2491], ["H", 0.1667, 0.6667, 0.274], ["H", 0.3333, 0.0, 0.274], ["H", 0.1667, 0.1667, 0.274], ["H", 0.3333, 0.5, 0.274], ["H", 0.5, 0.8333, 0.274], ["H", 0.5, 0.3333, 0.274], ["H", 0.6667, 0.6667, 0.274], ["H", 0.8333, 0.0, 0.274], ["H", 0.6667, 0.1667, 0.274], ["H", 0.8333, 0.5, 0.274], ["H", 0.0, 0.8333, 0.274], ["H", 0.0, 0.3333, 0.274], ["O", 0.0576, 0.9423, 0.7308], ["O", 0.6093, 0.6068, 0.8995], ["O", 0.2332, 0.0217, 0.8139], ["Zr", 0.8588, 0.846, 0.7087], ["O", 0.913, 0.4805, 0.8066], ["O", 0.8379, 0.6638, 0.6769], ["O", 0.7437, 0.9662, 0.8498], ["O", 0.1701, 0.8332, 0.9606], ["O", 0.6986, 0.6584, 0.7253], ["O", 0.342, 0.9561, 0.7451], ["O", 0.7609, 0.2524, 0.8539], ["Zr", 0.2144, 0.1756, 0.8377], ["O", 0.4955, 0.8274, 0.7306], ["O", 0.3395, 0.3202, 0.8015], ["Zr", 0.2444, 0.53, 0.8717], ["O", 0.4956, 0.5514, 0.7664], ["Ti", 0.4753, 0.642, 0.8027], ["Zr", 0.5333, 0.4594, 0.8623], ["O", 0.3148, 0.1655, 0.6762], ["O", 0.2641, 0.1852, 0.7517], ["O", 0.718, 0.4698, 0.7699], ["O", 0.8577, 0.407, 0.727], ["Zr", 0.0103, 0.8666, 0.877], ["O", 0.1941, 0.1424, 0.8919], ["Zr", 0.3048, 0.813, 0.7075], ["Zr", 0.7215, 0.4781, 0.7088], ["O", 0.6481, 0.1292, 0.7394], ["O", 0.8915, 0.1139, 0.9067], ["O", 0.0566, 0.186, 0.8056], ["Zr", 0.5385, 0.1826, 0.9328], ["O", 0.9865, 0.4697, 0.9612], ["O", 0.8747, 0.8385, 0.9107], ["Zr", 0.1217, 0.6049, 0.7851], ["O", 0.6325, 0.8835, 0.9114], ["O", 0.3475, 0.1756, 0.9603], ["Zr", 0.5298, 0.9699, 0.7719], ["O", 0.3247, 0.4743, 0.9117], ["O", 0.3109, 0.8227, 0.7975], ["Zr", 0.9053, 0.4814, 0.858], ["O", 0.7524, 0.1148, 0.7907], ["Ti", 0.8314, 0.9573, 0.9334], ["O", 0.6906, 0.4335, 0.8397], ["Zr", 0.7114, 0.5353, 0.9304], ["O", 0.8396, 0.5264, 0.8991], ["O", 0.731, 0.2316, 0.9147], ["O", 0.3494, 0.695, 0.9601], ["Zr", 0.1792, 0.9514, 0.7695], ["O", 0.5815, 0.83, 0.7919], ["O", 0.1795, 0.8321, 0.6763], ["O", 0.3409, 0.6693, 0.6789], ["O", 0.5147, 0.0184, 0.8441], ["O", 0.8295, 0.1665, 0.6757], ["Zr", 0.2835, 0.2773, 0.9261], ["O", 0.8316, 0.6624, 0.9635], ["O", 0.0525, 0.23, 0.7312], ["Zr", 0.8224, 0.6404, 0.8034], ["O", 0.0243, 0.3948, 0.7665], ["O", 0.505, 0.52, 0.677], ["O", 0.1313, 0.6134, 0.8437], ["O", 0.0008, 0.0032, 0.6756], ["Zr", 0.4965, 0.6784, 0.9287], ["Zr", 0.7985, 0.3137, 0.7696], ["Zr", 0.1836, 0.3283, 0.7715], ["O", 0.1478, 0.3104, 0.9587], ["O", 0.0182, 0.4981, 0.6752], ["O", 0.4045, 0.6994, 0.8436], ["O", 0.8494, 0.8322, 0.7931], ["O", 0.0078, 0.9998, 0.8465], ["O", 0.4384, 0.2362, 0.852], ["Zr", 0.4911, 0.3497, 0.7686], ["O", 0.2829, 0.472, 0.7293], ["Ti", 0.585, 0.2166, 0.8344], ["Zr", 0.681, 0.0516, 0.8812], ["O", 0.5184, 0.3637, 0.7241], ["O", 0.4799, 0.0006, 0.9618], ["Zr", 0.485, 0.6154, 0.7159], ["O", 0.5108, 0.5183, 0.9601], ["O", 0.1901, 0.8469, 0.8856], ["O", 0.6785, 0.8397, 0.6773], ["O", 0.9206, 0.6938, 0.847], ["Zr", 0.3181, 0.8303, 0.8444], ["Zr", 0.6814, 0.0228, 0.7042], ["O", 0.4941, 0.9806, 0.6773], ["O", 0.7961, 0.9642, 0.7305], ["Zr", 0.1685, 0.1557, 0.7064], ["Zr", 0.938, 0.3096, 0.9302], ["O", 0.3402, 0.7112, 0.9003], ["O", 0.98, 0.9982, 0.962], ["O", 0.1526, 0.3195, 0.6768], ["O", 0.6723, 0.3419, 0.6746], ["O", 0.6007, 0.6024, 0.8254], ["O", 0.1646, 0.642, 0.7354], ["O", 0.5599, 0.2032, 0.7913], ["O", 0.8301, 0.147, 0.963], ["Zr", 0.0722, 0.4253, 0.7125], ["Zr", 0.8463, 0.0027, 0.8108], ["O", 0.03, 0.7382, 0.7804], ["O", 0.0325, 0.417, 0.8878], ["O", 0.3184, 0.403, 0.8548], ["O", 0.2687, 0.5355, 0.7945], ["O", 0.4639, 0.0181, 0.903], ["Zr", 0.3057, 0.8443, 0.9276], ["O", 0.6699, 0.3554, 0.9626], ["O", 0.5041, 0.3353, 0.911], ["O", 0.6692, 0.8206, 0.9628]]}, "definitions": "The barrier for holes is the channel's valence edge less the insulator's, and that for electrons is the insulator's conduction edge less the channel's. By our own rule, the glass's valence edge passes over one filled level for every 20 anions, which in oxides usually puts it 0.2 to 0.7 eV under the highest, and with nitrogen can put it further. Its conduction edge passes over up to as many empty levels that are spread over fewer than ten atoms.", "run_times": ["r²SCAN and HSE06 on the channel's crystal (8 atoms): 8 s on 16 vCPUs (Intel Xeon).", "melt, quench and vibrations of the glass with PET-MAD, 6 runs (99 atoms): 1,673 to 2,534 s each on 4 vCPUs (AMD EPYC, Intel Xeon).", "r²SCAN relaxation of the glass in the DFT code, 6 runs (99 atoms): 88 to 442 s each on 16 vCPUs (AMD EPYC, Intel Xeon).", "levels of the glass in the DFT code, once with HSE06 and twice with dielectric-dependent PBE0, 6 runs (99 atoms): 208 to 513 s each on 16 vCPUs (AMD EPYC, Intel Xeon).", "melt and quench of the insulator on the channel with PET-MAD, 10 runs (273 atoms): 1,395 to 2,057 s each on 16 vCPUs (AMD EPYC).", "r²SCAN relaxation of the stack in the DFT code, 10 runs (369 atoms): 196 to 669 s each on 16 vCPUs (Intel Xeon)."]}